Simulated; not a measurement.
{"formula": "RbAgNpBr6", "space_group": "P-31c", "property": "effective masses", "method": {"name": "r²SCAN+rVV10 without spin–orbit coupling or phonons, as the bare bands' conductivity masses, averaged over each edge's carriers at 300 K", "program": "The DFT code and BoltzTraP2 26.3.1"}, "notes": ["A carrier's mass is the harmonic mean over directions.", "The distance to the next band is the least at one k-point, among the states within 0.1 eV of the edge.", "A density-of-states mass is that of one band with both spins which would hold as many carriers.", "Spin–orbit coupling splits a degenerate valence top, and can make the holes' density-of-states mass lighter.", "The moments are held in their order, which a real crystal may have lost at 300 K. Another order, even of nearly the same energy, can halve or double a heavy mass.", "In reality an actinide's 5f bands are much changed by spin–orbit coupling and by correlation, which are left out, so the figures for any edge that is made of them are only a rough guide.", "The remaining notes are on the crystal's structure and ground state.", "A partly filled 5f shell has several states in r²SCAN, and a calculation can end in one that is up to 0.1 eV per atom above the lowest, with another gap and another ranking of the magnetic orders.", "The ground state's moments on neptunium are the spins alone, without the orbital moments that spin–orbit coupling brings. The real moments on neptunium, and their order, may be quite different, or they may vanish.", "r²SCAN puts the filled 5f levels of neptunium too high and the empty ones too low, so the real gap may be much wider than r²SCAN's, as it was by 1.5 to 2 eV in our tests of three dioxides.", "r²SCAN+rVV10 can choose the wrong magnetic order, or give one to a crystal that really has none."], "caution": "Some of these results are doubtful; see the notes after them.", "values": {"electron_mass_mₑ": 19, "electron_masses_by_direction_mₑ": {"in the ab plane": 25, "along c": 13}, "electron_density_of_states_mass_mₑ": 6.0, "effective_density_of_conduction_states_at_300_K_per_cm3": 3.6e+20, "conduction_bottom_at": "Γ", "distance_to_the_next_conduction_band_of_its_spin_eV": 0.0, "distance_to_the_conduction_bottom_of_the_other_spin_eV": 0.64, "hole_mass_mₑ": 8.4, "hole_masses_by_direction_mₑ": {"in the ab plane": 6.2, "along c": 27}, "hole_density_of_states_mass_mₑ": 5.7, "effective_density_of_valence_states_at_300_K_per_cm3": 3.5e+20, "valence_top_at": "Γ", "distance_to_the_next_valence_band_of_its_spin_eV": 0.0, "distance_to_the_valence_top_of_the_other_spin_eV": 0.15}, "structure": {"cell": {"a": 7.132, "c": 15.228}, "sites": [["Rb", "2b", 0, 0, 0], ["Ag", "2c", "1/3", "2/3", 0.25], ["Np", "2d", "2/3", "1/3", 0.25], ["Br", "12i", 0.0094, 0.3637, 0.6427]], "relaxed_in": "r²SCAN+rVV10", "starting_structure": "a calculated one from the Alexandria database"}, "ground_state": {"method": "r²SCAN+rVV10", "program": "dft", "energy_above_hull_meV_per_atom": 37, "magnetic_order": "ferromagnetic", "kind_of_order_is_decided_in_this_method": false}, "notes_on_the_results": {"notes": ["Two bands of one spin meet at the valence top, to within 5 meV.", "The gap of these bands, 1.18 eV, is well under HSE06's, 2.37, so their edges may be other states than the real ones, or have other shapes.", "The remaining notes are on the crystal's structure and ground state.", "The magnetic order is undecided, since the lowest states are too close to rank with confidence.", "The gap depends on the order: in r²SCAN+rVV10 and on the same k-points, another state, with opposed spins and no net moment, has a gap that is 0.09 eV wider."], "on_the_method": {"known_error": "We have no test on magnets or on bands as narrow as its electrons' and holes', whose masses depend strongly on the functional, and whose real carriers often hop as small polarons."}}, "run_times": {"this_property": ["r²SCAN+rVV10 single point with band energies, 5 runs (18 atoms, 96 k-points, spin-polarised): from 74 s (bands at 49 k-points) to 4.1 min (bands at 320 k-points) on 16 vCPUs, summing to 10 min.", "BoltzTraP2, band interpolation and Boltzmann transport (18 atoms, 16 bands, 66 irreducible k-points): 4 s on 4 vCPUs (AMD EPYC).", "Together these used 2.7 vCPU-hours."]}}